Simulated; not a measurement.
{"formula": "C15H16O3S", "space_group": "Pc", "property": "relaxed structure and formation energy", "method": {"name": "r²SCAN+rVV10", "program": "dft", "known_error": "On molecular and organic crystals with hydrogen in our tests, none with a Hubbard U, it put 14 formation energies 0.1 eV per atom below their measured enthalpies, and made volumes 5% too small, on average. Its competing phases and elements may have used any of our builds. Put on one zero, their energies agreed within 0.13 meV per atom in nine of ten, but about one magnetic run in fifty ended in another state."}, "notes": ["The hull is built from a list of measured and predicted phases of these elements, in the same method. Most of those were relaxed by a learned potential and then loosely by DFT, which in a few left the potential's cell as it was.", "The formation energy leaves out zero-point energy, which matters with so much hydrogen.", "The cohesive energy is relative to free atoms, and not to free molecules.", "An organic compound can lie far above the hull and still keep, since its bonds change only over high barriers.", "The groups are judged by their atoms' distances, and leave out bonds to metals.", "A label such as C1 counts that element's sites, in the structure's order.", "The formation energy is relative to graphite, H₂ molecules, O₂ molecules and orthorhombic S₈.", "Our list of phases has no other structure of this formula, so none was compared.", "In a crystal of molecules, the gap in r²SCAN+rVV10 was typically 35 to 45% narrower than by G₀W₀ in our tests."], "structure": {"cell": {"a": 15.254, "b": 5.391, "c": 7.923, "beta": 106.04}, "sites": [["C", "2a", 0, 0.0138, 0], ["C", "2a", 0.0908, 0.4873, 0.729], ["C", "2a", 0.228, 0.2787, 0.301], ["C", "2a", 0.2698, 0.4471, 0.2144], ["C", "2a", 0.2758, 0.071, 0.3836], ["C", "2a", 0.3598, 0.4079, 0.2132], ["C", "2a", 0.3648, 0.0332, 0.3792], ["C", "2a", 0.4083, 0.2014, 0.2949], ["C", "2a", 0.5062, 0.1659, 0.3023], ["C", "2a", 0.6851, 0.2759, 0.4687], ["C", "2a", 0.7236, 0.4543, 0.3841], ["C", "2a", 0.7342, 0.0668, 0.5416], ["C", "2a", 0.8109, 0.4207, 0.3688], ["C", "2a", 0.8226, 0.0333, 0.5287], ["C", "2a", 0.8609, 0.2107, 0.4419], ["H", "2a", 0.0071, 0.0234, 0.1408], ["H", "2a", 0.0227, 0.4945, 0.2466], ["H", "2a", 0.0666, 0.0137, 0.478], ["H", "2a", 0.0863, 0.4834, 0.5889], ["H", "2a", 0.1225, 0.3146, 0.789], ["H", "2a", 0.2343, 0.39, 0.6505], ["H", "2a", 0.2433, 0.0577, 0.9527], ["H", "2a", 0.3924, 0.4586, 0.6474], ["H", "2a", 0.4015, 0.13, 0.941], ["H", "2a", 0.525, 0.2467, 0.1905], ["H", "2a", 0.5276, 0.0281, 0.8214], ["H", "2a", 0.6849, 0.3803, 0.8337], ["H", "2a", 0.704, 0.0714, 0.1083], ["H", "2a", 0.8412, 0.4442, 0.8002], ["H", "2a", 0.8602, 0.1302, 0.0858], ["H", "2a", 0.9694, 0.1865, 0.9381], ["O", "2a", 0.1407, 0.303, 0.3129], ["O", "2a", 0.5554, 0.3984, 0.9614], ["O", "2a", 0.9465, 0.1947, 0.4223], ["S", "2a", 0.5745, 0.3306, 0.4972]], "relaxed_in": "r²SCAN+rVV10", "before_relaxation": {"source": "a measured one from the Crystallography Open Database", "space_group": "Pc", "cell": {"a": 15.423, "b": 5.441, "c": 8.164, "beta": 105.12}, "sites": [["C", "2a", 0, 0.008, 0], ["C", "2a", 0.1002, 0.4921, 0.742], ["C", "2a", 0.2367, 0.2771, 0.309], ["C", "2a", 0.278, 0.4424, 0.2235], ["C", "2a", 0.2842, 0.0755, 0.3925], ["C", "2a", 0.3673, 0.4047, 0.2238], ["C", "2a", 0.3724, 0.0403, 0.3895], ["C", "2a", 0.4156, 0.2047, 0.3066], ["C", "2a", 0.5136, 0.1694, 0.3138], ["C", "2a", 0.6883, 0.2802, 0.4743], ["C", "2a", 0.7265, 0.4523, 0.3892], ["C", "2a", 0.7369, 0.0761, 0.5483], ["C", "2a", 0.8129, 0.4178, 0.3742], ["C", "2a", 0.8237, 0.0424, 0.5348], ["C", "2a", 0.8619, 0.2132, 0.4474], ["H", "2a", 0.0063, 0.0117, 0.1225], ["H", "2a", 0.0386, 0.4991, 0.2531], ["H", "2a", 0.0596, 0.0048, 0.4789], ["H", "2a", 0.0992, 0.4872, 0.6216], ["H", "2a", 0.1293, 0.3433, 0.7983], ["H", "2a", 0.2457, 0.4209, 0.6657], ["H", "2a", 0.256, 0.037, 0.9512], ["H", "2a", 0.3959, 0.482, 0.6663], ["H", "2a", 0.4042, 0.0987, 0.9451], ["H", "2a", 0.5269, 0.2367, 0.2103], ["H", "2a", 0.5292, 0.0075, 0.8221], ["H", "2a", 0.6933, 0.4063, 0.8411], ["H", "2a", 0.7108, 0.04, 0.108], ["H", "2a", 0.8388, 0.466, 0.814], ["H", "2a", 0.8573, 0.0973, 0.085], ["H", "2a", 0.9706, 0.1592, 0.9483], ["O", "2a", 0.1492, 0.2964, 0.3194], ["O", "2a", 0.5595, 0.4, 0.9703], ["O", "2a", 0.9472, 0.1981, 0.4278], ["S", "2a", 0.5783, 0.3332, 0.5018]]}}, "values": {"formation_energy_eV_per_atom": -0.158, "energy_above_hull_meV_per_atom": 208, "cohesive_energy_eV_per_atom": 4.86, "band_gap_eV": 3.33, "gap_is_direct": true, "least_direct_gap_eV": 3.33, "density_g_per_cm3": 1.47, "volume_Å3_per_atom": 8.95, "magnetic_order": "none", "covalent_groups_of_non_metals_per_formula_unit": {"C15H16O3S": 1}, "dimensions_of_bonding": 0, "is_polar": true, "nearest_neighbours_Å": {"C–H": 1.08, "C–O": 1.36, "C–C": 1.38, "O–S": 1.5}, "neighbours": {"C1 and C2": "3 H at 1.09 to 1.10 Å and 1 O at 1.42 Å", "C3 and C15": "1 O at 1.36 to 1.37 Å and 2 C at 1.39 to 1.40 Å", "C4, C5, C6, C7, C11, C12, C13 and C14": "1 H at 1.08 to 1.09 Å and 2 C at 1.38 to 1.40 Å (C–C–C 119 to 121°)", "C8": "3 C (1 at 1.39, 1 at 1.40 and 1 at 1.49 Å)", "C9": "2 H at 1.09 Å (111° apart), 1 C at 1.49 Å and 1 S at 1.84 Å (C–C–S 107°)", "C10": "2 C at 1.39 Å (121° apart) and 1 S at 1.79 Å", "H1, H2, H3, H4, H5, H6, H7, H8, H9, H10, H11, H12, H13, H14, H15 and H16": "1 C at 1.08 to 1.10 Å", "O1 and O3": "2 C at 1.36 to 1.42 Å (117° apart)", "O2": "1 S at 1.50 Å", "S": "1 O at 1.50 Å and 2 C at 1.79 and 1.84 Å"}, "lowest_mixture_of_other_formulas": [{"formula": "CH4", "space_group": "I-43m", "share_of_atoms": 0.357, "formation_energy_eV_per_atom": -0.258, "structure_is_from": "the Materials Project"}, {"formula": "C", "share_of_atoms": 0.357}, {"formula": "H2O", "space_group": "R-3", "share_of_atoms": 0.257, "formation_energy_eV_per_atom": -1.067, "structure_is_from": "the Materials Project"}, {"formula": "S", "share_of_atoms": 0.029}], "energy_above_that_mixture_meV_per_atom": 208}, "measured": ["Measured at 180 K: a = 15.423 Å, b = 5.441 Å, c = 8.164 Å and β = 105.12° (Brondel et al., CrystEngComm, 2010; COD 7212444). The relaxed volume is 5.3% smaller. In the measured cell, the relaxed fractional coordinates put every atom but H within 0.10 Å of its measured place, and every H within 0.22 Å. A measured place of H is often rough, above all where it was found with X-rays, which hardly see H and put it too near the atom that it is bonded to."], "notes_on_the_results": {"notes": ["DFT reaches this structure both by itself and after a learned potential has taken the relaxation's first steps. No distortion of lower symmetry was looked for, except any that an order of spins or orbitals brings, so the crystal may be unstable against one.", "Its volume ends 5% smaller than in the measured structure from which it began. The calculation leaves out thermal and zero-point expansion.", "The strongest bonds, judged by their lengths, form separate C₁₅H₁₆O₃S groups, and the shortest contact between those is H–O at 2.16 Å. Between atoms other than H it is C–O at 3.20 Å.", "No moments survive from a start with parallel spins.", "The band gap is direct, at the zone-boundary point k = (0.5, 0, 0). Here k is in the reciprocal axes of the conventional cell."]}, "run_times": {"relaxation_and_ground_state": ["The learned potential PET-MAD, first guess at the structure, which DFT may not use (70 atoms): 44 s on 4 vCPUs (Intel Xeon).", "r²SCAN+rVV10 single point, 2 runs (70 atoms, 18 k-points, spin-polarised): 22 to 23 s each on 16 vCPUs (AMD EPYC).", "r²SCAN+rVV10 relaxation, 4 runs (70 atoms): from 12 s (18 k-points, 2 steps) to 31 s (18 k-points, 12 steps) on 16 vCPUs (AMD EPYC), summing to 87 s.", "r²SCAN+rVV10 single point with band energies, 2 runs (70 atoms, 18 k-points): 17 s (bands at 5 k-points) and 36 s (bands at 58 k-points) on 16 vCPUs (AMD EPYC).", "Together these used 52 vCPU-minutes."]}}